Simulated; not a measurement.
{"formula": "FePO4", "space_group": "P2_1/c", "property": "refractive index and optical absorption", "method": {"name": "r²SCAN+U by independent particles, moved to HSE06's gap, without excitons, local fields, phonons or spin–orbit coupling", "program": "dft", "known_error": "We have no test on magnets, and in our tests on 54 other crystals with direct gaps over 1.2 eV, it missed the refractive index measured below the gap by 3% on average."}, "notes": ["In a magnet one shift for all transitions is crude, and those within an ion's own shell, which colour many such crystals, are missing.", "The onsets share the error of HSE06's gap. In our tests on 44 magnetic insulators of 3d metals, HSE06 missed the measured gap, mostly an edge of absorption, by 0.7 eV on average, and was usually too wide.", "The remaining notes are on the crystal's structure and ground state.", "A real form can lie above another if it is made at high pressure or temperature. DFT can also misrank two forms, as r²SCAN puts rutile above anatase, and hcp Co above bcc.", "In our tests on oxides, the gap in r²SCAN with a U missed measured ones by 0.5 eV on average, and was about as often too wide as too narrow.", "r²SCAN+U can choose the wrong magnetic order, or give one to a crystal that really has none."], "caution": "The crystal's structure or ground state is in some doubt; see the notes after the results.", "values": {"refractive_index_at_long_wavelengths": 1.73, "electronic_permittivity": 2.99, "refractive_index_at_589_nm": 1.78, "refractive_index_at_589_nm_by_polarisation": {"at 13° from a": 1.76, "along b": 1.79, "at 44° from c": 1.79}, "birefringence_at_long_wavelengths": 0.025, "birefringence_at_589_nm": 0.031, "abbe_number": 19, "onset_of_direct_absorption_at_1_per_μm_eV": 4.19, "onset_above_band_gap_eV": 0.04, "onset_of_direct_absorption_at_10_per_μm_eV": 4.24, "direct_absorption_at_589_nm_per_μm": 0, "efficiency_of_an_ideal_solar_cell_0.5_μm_thick_by_direct_absorption_percent": 0.0}, "measured": ["Measured on FePO4 (heterosite, Pnma): refractive index 1.91 (at 589 nm, greatest principal value, natural mineral, may contain Mn).", "Measured on FePO4 (phase not stated): refractive index 1.77 (at 589 nm, greatest principal value).", "Measured on FePO4 (heterosite, Pnma): refractive index 1.89 (at 589 nm, middle principal value, natural mineral, may contain Mn).", "Measured on FePO4 (phase not stated): refractive index 1.75 (at 589 nm, middle principal value).", "Measured on FePO4 (heterosite, Pnma): refractive index 1.86 (at 589 nm, least principal value, natural mineral, may contain Mn)."], "structure": {"cell": {"a": 5.546, "b": 7.476, "c": 9.274, "beta": 120.07}, "sites": [["Fe", "4e", 0.1715, 0.1919, 0.0603], ["P", "4e", 0.1852, 0.5435, 0.2715], ["O", "4e", 0.0138, 0.1395, 0.3891], ["O", "4e", 0.0462, 0.5253, 0.3829], ["O", "4e", 0.2455, 0.145, 0.737], ["O", "4e", 0.4527, 0.6505, 0.3716]], "relaxed_in": "r²SCAN+U (U = 2.5 eV on Fe)", "starting_structure": "a measured one from the Crystallography Open Database"}, "ground_state": {"method": "r²SCAN+U", "program": "dft", "energy_above_hull_meV_per_atom": 11, "magnetic_order": "antiferromagnetic"}, "notes_on_the_results": {"notes": ["Every transition is moved up by 1.15 eV, which makes the least direct gap 4.19 eV, as in HSE06. The band gap in HSE06 is 4.15 eV, and without phonons nothing is absorbed between the two.", "The transition across r²SCAN+U's least direct gap is weak: its Kane energy 2|p|²/m is 0.10 eV, as a mean over polarisations. Several states lie at each end, and the Kane energy is summed over those at one end. No transition at that point up to 3.0 eV higher has a mean Kane energy of 1 eV. But absorption is strong just above that gap, so the transition across the least direct gap doesn't describe the edge.", "The polarisations' onsets lie close together: their spread, from where one reaches 1 per μm to where all do, is 0.01 eV.", "Up to 11 eV, the mean ε₂, smoothed, has peaks of 3.8 at 4.8 eV, 1.4 at 6.4 eV and 0.56 at 8.0 eV.", "The remaining notes are on the crystal's structure and ground state.", "The crystal lies 11 meV per atom above another structure of this formula, one from the Materials Project in space group P-1."]}, "run_times": {"this_property": ["HSE06 single point with band energies (48 atoms, 8 k-points, bands at 7 k-points, spin-polarised): 89 s on 32 vCPUs (AMD EPYC).", "r²SCAN+U single point with independent-particle optics, 2 runs (48 atoms, 64 k-points, spin-polarised): 83 s (1 k-point for the optics, 115 empty bands) and 61 min (182 empty bands) on 16 vCPUs (AMD EPYC).", "Together these used 17 vCPU-hours."]}}